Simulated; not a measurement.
{"title": "I* + H* → HI(g), at facing atoms of two dimer rows (Ge–I and Ge–H) on otherwise H-covered Ge(001)-2×1", "sort": "recombinative desorption", "process": "epitaxy on Ge from the vapour, or its doping, pretreatment or contamination", "equation": "I* + H* → HI(g)", "surface": "H-covered Ge(001)-2×1: rows of dimers, eight to a cell. Each dangling bond bears H, except at the reacting site. The site is facing atoms of two dimer rows (Ge and Ge), of which the first bears I and the second H. In the equation, * marks a group on the surface.", "series": [{"series": "recombinative desorption, as the reaction changes (crystal: Ge; face: (001)-2×1; cover of the other sites: H; site: facing atoms of two dimer rows)", "what_changes": "the reaction", "here": "I* + H* → HI(g), at facing atoms of two dimer rows (Ge–I and Ge–H)"}, {"series": "recombinative desorption, as the crystal changes (reaction: I* + H* → HI(g); face: (001)-2×1; cover of the other sites: H; site: facing atoms of two dimer rows)", "what_changes": "the crystal", "here": "Ge, at facing atoms of two dimer rows (Ge–I and Ge–H)"}, {"series": "recombinative desorption, as the site changes (reaction: I* + H* → HI(g); crystal: Ge; face: (001)-2×1; cover of the other sites: H)", "what_changes": "the site", "here": "at facing atoms of two dimer rows (Ge–I and Ge–H)"}, {"series": "recombinative desorption, as the cover of the other sites changes (reaction: I* + H* → HI(g); crystal: Ge; face: (001)-2×1; at facing atoms of two dimer rows (Ge–I and Ge–H))", "what_changes": "the cover of the other sites", "here": "H"}, {"series": "recombinative desorption, as the site's atoms change (reaction: I* + H* → HI(g); crystal: Ge; face: (001)-2×1; cover of the other sites: H; site: facing atoms of two dimer rows)", "what_changes": "the site's atoms", "here": "at facing atoms of two dimer rows (Ge–I and Ge–H)"}], "method": {"slab": "The slab has 7 atomic layers, and was built at the bulk's r²SCAN+rVV10 lattice constants. Its lowest two layers are held, as is the underside's ending of H. The top's reconstruction and cover were chosen, and weren't tested against others. For this record DFT relaxed all but the 64 held atoms of the slab's 160 (Ge₁₁₂H₄₇I), in a periodic cell of 16.00 by 16.00 Å at 90° (2.56 nm²) that is 25 Å high.", "dft": "Plane-wave PAW DFT in our DFT code, with a cutoff of 510 eV (around which the plane waves fade out), the single k-point (0.25, 0.25), Gaussian smearing of 0.02 eV and a dipole correction. Each gas is one molecule in a box, at the same cutoff. Structures were converged on r²SCAN+rVV10's own forces, to 0.03 eV/Å unless a doubt says otherwise, by our optimiser, in which a learned potential only chooses the next point. Each energy is then a single point with a search for lower electronic states, magnetic ones included. The values in HSE06-D3(BJ), rev-vdW-DF2 and RPBE are such single points on r²SCAN+rVV10's structures, and not those methods' own minima or saddles. RPBE has no dispersion term, so can put a state that dispersion binds, as it does a large adsorbed molecule, far too high.", "search": "Paths were searched with the potential PET-MAD (PET-MAD-S 1.6, learned from r²SCAN without spin), with D3(BJ) added. From 1 choice of reacting atoms it relaxed 80 poses with the bonds half made, tried to climb from 1 of them to saddles, and drove the bonds from 10 other starts, and found 10 paths, repeats included. One of the lowest paths was then tried in DFT. A lower path, or another reaction altogether, may exist.", "zero_point_terms": "They are harmonic, from the vibrations of 12 atoms at and around the reacting bonds, with all the others held. Each is for r²SCAN+rVV10's own states, and needn't suit a method whose value is between others."}, "known_errors": ["This sort of step missed our check against measurements. Against 6 measured barriers to the desorption of H₂ from Si, Ge and diamond, and of HCl and HBr from Ge, with zero-point terms added and the lowest of our mechanisms for each, r²SCAN+rVV10 was off by 0.33 eV on average (15% of their mean size), and too high in 4. On the same structures the error was 0.34 eV (15%) in HSE06-D3(BJ), 0.43 eV (19%) in rev-vdW-DF2, 0.49 eV (21%) in RPBE. Of 8 differences over 0.3 eV between those cases, r²SCAN+rVV10 had the right sign in 8, and was off by 0.63 eV (39%) on average. Most of the references rest on desorption peaks with an assumed prefactor, and are uncertain by about 15%. The largest misses, on diamond, are each for one mechanism. ", "In 94 random steps of this kind, a second search with two to four times the tries found a path more than 0.1 eV lower, or one with no barrier, in 6, where barriers averaged 1.0 eV. Six slower ones hadn't ended, and neither search can find a mechanism that wasn't among its routes.", "On our structures, mostly of non-metals, VASP's single points repeated 133 of r²SCAN+rVV10's barriers to 0.008 eV on average (1% of their mean size), and 159 reaction energies to 0.012 eV (1%). A finer k-mesh moved such values by under 0.01 eV on average (under 1%), and by 0.17 eV at most.", "Energies are electronic ones, extrapolated to no smearing, with no zero-point, thermal or entropy terms and no spin–orbit coupling. They hold for this slab and coverage, and the slab's size wasn't varied for this case."], "reacting_bonds": {"site_and_mechanism": "the two groups join and leave", "bonds_to_form": ["I159–H160"], "bonds_to_break": ["Ge10–H160"], "bonds_free_to_break_or_stay": ["Ge11–I159"]}, "outcome": "No saddle was found. The atoms were dragged into the product's bonding, and fell out of it when they were let go. So as far as it was followed, the step needs only the rise to the products apart. The rest of the way to the gas wasn't calculated.", "values": [{"quantity": "rise with no saddle", "definition": "The energy of the products apart less that of the surface before the step. r²SCAN+rVV10 found no saddle on the way. The other methods didn't test for one.", "eV": {"r²SCAN+rVV10": 2.71, "HSE06-D3(BJ)": 2.85, "rev-vdW-DF2": 2.5, "RPBE": 2.13}, "agreement": "The slab's 3 methods with dispersion span 0.35 eV, or 13% of r²SCAN+rVV10's value.", "zero_point_term_to_add_eV": {"r²SCAN+rVV10": -0.08}}, {"quantity": "reaction energy", "definition": "The energy of the products apart less that of the surface before the step. It's negative where the step releases energy. The surface after is the lowest of 3 relaxed forms.", "eV": {"r²SCAN+rVV10": 2.71, "HSE06-D3(BJ)": 2.85, "rev-vdW-DF2": 2.5, "RPBE": 2.13}, "agreement": "The slab's 3 methods with dispersion agree on the sign, and span 0.35 eV, or 13% of r²SCAN+rVV10's value. RPBE, without dispersion, has the same sign as r²SCAN+rVV10.", "zero_point_term_to_add_eV": {"r²SCAN+rVV10": -0.08}}], "states": {"about": "All of these are r²SCAN+rVV10's, unless a key names another method. An atom's number is its place in the cell, and a bonded neighbour is any atom within about 1.3 times the sum of the covalent radii, which at a saddle can be a mere contact. Energies count from the surface before the step, with any arriving gas far away. Stiff vibrations are the harmonic ones above 1300 cm⁻¹, of the atoms around the reacting bonds alone. Bader's charges are left out where their basins were doubtful, and on a slab with covalent bonds between like atoms, where their signs can mislead. Löwdin's are on another scale, and are too positive by the electrons that their orbitals miss, as their mean shows. Atoms' moments are Hirshfeld's. A slab's gap and edges are those of the whole thin slab at its k-points, surface states and underside included, so they aren't the material's own. Those points omit Γ, so they can overstate even the slab's gap, and serve only to compare states. Where a molecule has no bound empty level, its LUMO is a state of its box. The dipole is the whole cell's, and is positive where its positive end is on top.", "in_order": [{"state": "the surface before the step", "is": "a minimum", "energy_eV": 0.0, "lengths_Å": {"I159–H160": 4.11, "Ge10–H160": 1.54, "Ge11–I159": 2.56}, "stiff_vibrations_per_cm": [2051, 2062, 2064], "bonded_neighbours_Å": {"Ge10": "H160 1.54, Ge26 2.45, Ge22 2.45, Ge9 2.50", "Ge11": "Ge23 2.45, Ge27 2.45, Ge12 2.51, I159 2.56", "I159": "Ge11 2.56", "H160": "Ge10 1.54"}, "loewdin_charges_e": {"Ge10": 0.1, "Ge11": 0.13, "I159": -0.14, "H160": -0.01, "mean of all atoms": 0.03}, "gap_eV": {"r²SCAN+rVV10": 1.77, "HSE06-D3(BJ)": 2.17}, "band_edges_from_the_vacuum_eV": {"r²SCAN+rVV10": {"highest_filled": -5.25, "lowest_empty": -3.47}, "HSE06-D3(BJ)": {"highest_filled": -5.43, "lowest_empty": -3.26}}, "dipole_e_Å": 0.0}, {"state": "the path's start", "is": "a minimum", "energy_eV": 0.0, "lengths_Å": {"I159–H160": 4.11, "Ge10–H160": 1.54, "Ge11–I159": 2.56}}, {"state": "the path's end", "is": "no minimum, but the point to which the atoms were dragged", "energy_eV": 2.56, "lengths_Å": {"I159–H160": 1.61, "Ge10–H160": 3.79, "Ge11–I159": 4.07}}, {"state": "the surface after the step", "is": "a minimum", "stiff_vibrations_per_cm": [2046, 2049], "bonded_neighbours_Å": {"Ge10": "Ge22 2.46, Ge26 2.46, Ge9 2.52", "Ge11": "Ge23 2.46, Ge27 2.46, Ge12 2.52"}, "loewdin_charges_e": {"Ge10": 0.02, "Ge11": 0.02, "mean of all atoms": 0.03}, "moments_muB": {"cell": 0.0, "Ge11": -0.54, "Ge10": 0.54}, "gap_eV": {"r²SCAN+rVV10": 0.87, "HSE06-D3(BJ)": 1.2}, "band_edges_from_the_vacuum_eV": {"r²SCAN+rVV10": {"highest_filled": -5.0, "lowest_empty": -4.13}, "HSE06-D3(BJ)": {"highest_filled": -5.15, "lowest_empty": -3.95}}, "dipole_e_Å": 0.15}, {"state": "the leaving gas", "is": "a molecule of HI", "lengths_Å": {"I159–H160": 1.61}, "stiff_vibrations_per_cm": [2322], "bonded_neighbours_Å": {"I159": "H160 1.61", "H160": "I159 1.61"}, "loewdin_charges_e": {"I159": -0.04, "H160": 0.11, "mean of all atoms": 0.04}, "homo_lumo_gap_eV": {"r²SCAN+rVV10": 5.62, "HSE06-D3(BJ)": 6.19}}]}, "structures": {"about": "Positions in Å of the reacting groups and the atoms that hold them, with the vacuum along +z. The slab is periodic in its plane, so two bonded atoms may be printed a cell apart. The minima and saddles are r²SCAN+rVV10's.", "the path's start": "Ge9 0.76 8.00 15.34; Ge10 3.25 8.00 15.34; Ge11 8.76 8.00 15.27; Ge12 11.26 8.00 15.34; Ge22 3.88 6.00 14.08; Ge23 8.11 5.97 14.06; Ge26 3.88 10.00 14.08; Ge27 8.11 10.03 14.06; I159 7.81 8.00 17.65; H160 3.79 8.00 16.78", "the surface after the step": "Ge9 0.74 8.00 15.34; Ge10 3.26 8.00 15.38; Ge11 8.74 8.00 15.36; Ge12 11.26 8.00 15.33; Ge22 3.89 6.01 14.08; Ge23 8.11 6.01 14.08; Ge26 3.89 9.99 14.08; Ge27 8.11 10.00 14.08"}, "run_times": ["relaxations with the learned potential PET-MAD and D3(BJ) (160 atoms): 27 s on 8 vCPUs (AMD EPYC).", "search for the step's paths with the learned potential PET-MAD and D3(BJ) (160 atoms): 1,082 s on 16 vCPUs (AMD EPYC).", "r²SCAN+rVV10 relaxation in our DFT code, with the learned potential PET-MAD choosing the steps, 4 runs (158 to 160 atoms): 118 to 483 s each on 16 vCPUs (AMD EPYC).", "r²SCAN+rVV10 single point in our DFT code, with a search for lower electronic states, 7 runs (158 to 160 atoms): 248 to 1,240 s each on 16 vCPUs (AMD EPYC, AMD EPYC 9755, Intel Xeon, Intel Xeon 6975P-C).", "r²SCAN+rVV10 search for saddles and their ends in our DFT code, with the learned potential PET-MAD choosing the steps (160 atoms): 16,985 s on 16 vCPUs (Intel Xeon).", "r²SCAN+rVV10 relaxation of a molecule in our DFT code, with the learned potential PET-MAD choosing the steps (2 atoms): 15 s on 8 vCPUs (Intel Xeon).", "r²SCAN+rVV10 single point of a molecule in our DFT code, with a search for lower electronic states (2 atoms): 11 s on 8 vCPUs (AMD EPYC).", "rev-vdW-DF2 single point of a molecule in our DFT code, with a search for lower electronic states (2 atoms): 14 s on 8 vCPUs (AMD EPYC 9755).", "RPBE single point of a molecule in our DFT code, with a search for lower electronic states (2 atoms): 8 s on 8 vCPUs (AMD EPYC 9755).", "HSE06-D3(BJ) single point of a molecule in our DFT code, with a search for lower electronic states (2 atoms): 25 s on 8 vCPUs (Intel Xeon).", "rev-vdW-DF2 single point in our DFT code, with a search for lower electronic states, 2 runs (158 to 160 atoms): 365 to 606 s each on 16 vCPUs (Intel Xeon).", "RPBE single point in our DFT code, with a search for lower electronic states, 2 runs (158 to 160 atoms): 188 to 248 s each on 16 vCPUs (AMD EPYC).", "HSE06-D3(BJ) single point in our DFT code, with a search for lower electronic states, 2 runs (158 to 160 atoms): 38 s each on one H100.", "r²SCAN+rVV10 force constants by finite differences in our DFT code, 2 runs (158 to 160 atoms): 3,071 to 9,440 s each on 16 vCPUs (Intel Xeon 6975P-C).", "r²SCAN+rVV10 force constants by finite differences in our DFT code (2 atoms): 34 s on 8 vCPUs (AMD EPYC 9755)."]}